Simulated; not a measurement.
{"formula": "Sr3Ni4Sn4", "space_group": "Immm", "property": "Bader charges", "method": {"name": "r²SCAN, with Bader's analysis of the density", "program": "our DFT code", "known_error": "In our tests on over 100 crystals, our DFT code's and VASP's mean charges of an element differed by 0.01 e in the median, and by about 0.3 e at most, in perchlorates, where our DFT code's match a calculation with all the electrons."}, "notes": ["Sites are numbered by element in the order of the structure's list, and are given only where an element's atoms differ by 0.05 e or more.", "A Bader charge is not an oxidation state: in a salt it's usually smaller, and in an alloy it also counts how the atoms share the space.", "Our own script averages the atoms' charges, and gives any maximum of the density on a bond between two like atoms of a non-metal or metalloid to those atoms.", "Electrons between the atoms, as in an electride, count as an atom's unless the density has a maximum there.", "The values leave out spin–orbit coupling."], "caution": "The crystal's structure or ground state is in some doubt; see the notes after the results.", "values": {"mean_charges_e": {"Sr": 1.39, "Ni": -0.56, "Sn": -0.48}, "charges_of_unlike_sites_e": {"Ni1": -0.47, "Ni2": -0.66, "Sn1": -0.73, "Sn2": -0.23}, "mean_basin_volumes_Å3": {"Sr": 19.7, "Ni": 20.4, "Sn": 29.8}}, "structure": {"cell": {"a": 4.443, "b": 4.595, "c": 25.491}, "sites": [["Sr", "2a", 0, 0, 0], ["Sr", "4j", 0.5, 0, 0.1521], ["Ni", "4i", 0, 0, 0.2474], ["Ni", "4j", 0.5, 0, 0.3969], ["Sn", "4i", 0, 0, 0.4435], ["Sn", "4j", 0.5, 0, 0.2967]], "relaxed_in": "r²SCAN", "starting_structure": "a guess, made by putting other elements into a known structure and scaling its cell"}, "ground_state": {"method": "r²SCAN", "program": "our DFT code", "energy_above_hull_meV_per_atom": 92, "magnetic_order": "none"}, "notes_on_the_results": {"notes": ["The remaining notes are on the crystal's structure and ground state.", "Another structure of this formula, one from Alexandria in space group I-43m, lies 42 meV per atom below the crystal."]}, "run_times": {"this_property": ["Our DFT code, r²SCAN single point with Bader charges (11 atoms, 432 k-points): 30 s on 16 vCPUs (Intel Xeon)."]}}